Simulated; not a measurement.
{"formula": "WOBr4", "space_group": "I4/m", "property": "band gap", "method": {"name": "HSE06, without phonons or spin–orbit coupling, but for the values that name the coupling", "program": "dft", "known_error": "We have no test on such crystals, and in our tests on other compounds of early transition metals HSE06 was usually wider than the measured gap, mostly an edge of absorption, by 0.4 to 1.0 eV."}, "notes": ["The change that spin–orbit coupling makes to the gap is from HSE06 made self-consistent with it."], "structure": {"cell": {"a": 9.1, "c": 3.759}, "sites": [["W", "2a", 0, 0, 0], ["O", "2b", 0, 0, 0.5], ["Br", "8h", 0.0717, 0.2608, 0]], "relaxed_in": "r²SCAN+rVV10", "starting_structure": "a calculated one from the Alexandria database"}, "values": {"band_gap_eV": 1.72, "gap_type": "direct", "valence_top_at": "Γ", "conduction_bottom_at": "Γ", "least_direct_gap_eV": 1.72, "band_gap_with_spin_orbit_eV": 1.42, "least_direct_gap_with_spin_orbit_eV": 1.42}, "ground_state": {"method": "r²SCAN+rVV10", "program": "dft", "energy_above_hull_meV_per_atom": 6, "band_gap_eV": 1.19, "band_gap_with_spin_orbit_eV": 0.95, "magnetic_order": "none"}, "notes_on_the_results": {"notes": ["The remaining notes are on the crystal's structure and ground state.", "The crystal lies 6 meV per atom above another structure of this formula, one from the Materials Project in space group I4."]}, "run_times": {"this_property": ["HSE06 single point with band energies (6 atoms, 162 k-points, bands at 3 k-points): 18 s on 16 vCPUs (Intel Xeon).", "HSE06 single point (6 atoms, 24 k-points): 6 s on 16 vCPUs (Intel Xeon).", "HSE06+SOC single point (6 atoms, 24 k-points): 20 s on 16 vCPUs (Intel Xeon).", "Together these used 12 vCPU-minutes."]}}